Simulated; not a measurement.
{"formula": "Rh6In3Sn2B2", "space_group": "P-62m", "property": "plasma frequency and Fermi velocity", "method": {"name": "r²SCAN", "program": "The DFT code and BoltzTraP2 26.3.1", "known_error": "In our tests on 28 metals, its plasma frequencies missed the measured ones by 13% in the median and were mostly too high, most of all in the magnets Fe and FeSn, at 1.7 and 2.6 times the measured."}, "notes": ["BoltzTraP2 interpolated the bands from 528 irreducible k-points. The sums over the Fermi surface are at 300 K, without spin–orbit coupling. The plasma frequency is Drude's, unscreened. All electrons are taken to have one mean free path λ, which isn't calculated. Correlations that make electrons heavier are left out."], "values": {"plasma_frequency_eV": 3.46, "rms_fermi_velocity_1e5_m_per_s": 5.17, "resistivity_times_mean_free_path_1e-16_ohm_m2": 22.4, "lowest_plasma_frequency_eV": 3.09, "highest_plasma_frequency_eV": 4.1, "resistivity_times_mean_free_path_along_best_axis_1e-16_ohm_m2": 15.1, "resistivity_times_mean_free_path_along_worst_axis_1e-16_ohm_m2": 29.5}, "structure": {"cell": {"a": 6.567, "c": 5.618}, "sites": [["Rh", "6i", 0.2519, 0, 0.2577], ["In", "3f", 0.5941, 0, 0], ["Sn", "2d", "1/3", "2/3", 0.5], ["B", "1a", 0, 0, 0], ["B", "1b", 0, 0, 0.5]], "relaxed_in": "r²SCAN", "starting_structure": "a calculated one, made by putting other elements into a structure from the Materials Project or the Crystallography Open Database and relaxing it with the learned potential PET-OMat"}, "ground_state": {"method": "r²SCAN", "program": "dft", "energy_above_hull_meV_per_atom": 11, "magnetic_order": "none"}, "notes_on_the_results": {"notes": ["The plasma frequency is 3.09 eV in the ab plane and 4.10 along c, with a root mean square of 3.46. On their own k-mesh, these sums have 0.28 states per eV and atom at the Fermi level.", "The resistivity times λ is 29.5 × 10⁻¹⁶ Ω m² in the ab plane and 15.1 along c, with a harmonic mean of 22.4."]}, "run_times": {"this_property": ["r²SCAN single point with band energies (13 atoms, 252 k-points, bands at 40 k-points): 28 s on 4 vCPUs (AMD EPYC).", "r²SCAN single point with band energies, 6 runs (13 atoms, 252 k-points): from 13 s (bands at 98 k-points) to 37 s (bands at 320 k-points) on 16 vCPUs (AMD EPYC), summing to 2.9 min.", "BoltzTraP2, band interpolation and Boltzmann transport, 4 runs (13 atoms, 6 bands): from 3 s (40 irreducible k-points) to 6 s (528 irreducible k-points) on 4 vCPUs, summing to 17 s.", "Together these used 49 vCPU-minutes."]}}